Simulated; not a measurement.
{"formula": "SrLa2BeO5", "space_group": "Pna2_1", "property": "relaxed structure and formation energy", "method": {"name": "r²SCAN", "program": "dft", "known_error": "On oxides and halides in our tests, it missed measured formation enthalpies by 0.07 eV per atom and volumes by 1% on average. Its competing phases and elements may have used any of our builds. Put on one zero, their energies agreed within 0.13 meV per atom in nine of ten, but about one magnetic run in fifty ended in another state."}, "notes": ["A learned potential took the relaxation's first steps, and DFT finished it. No distortion of lower symmetry was looked for, except any that an order of spins or orbitals brings, so the crystal may be unstable against one.", "The hull is built from a list of measured and predicted phases of these elements, in the same method. Most of those were relaxed by a learned potential and then loosely by DFT, which in a few left the potential's cell as it was.", "A label such as La1 counts that element's sites, in the structure's order.", "Our list of phases has no other structure of this formula, so none was compared.", "The relaxed crystal is itself among the listed phases, one from the Materials Project.", "The gap in r²SCAN is typically 20 to 30% too narrow, by our tests."], "structure": {"cell": {"a": 9.71, "b": 6.675, "c": 7.379}, "sites": [["Sr", "4a", 0.1747, 0.082, 0], ["La", "4a", 0.0241, 0.5958, 0.2343], ["La", "4a", 0.1711, 0.0736, 0.4513], ["Be", "4a", 0.1016, 0.8082, 0.7315], ["O", "4a", 0.0123, 0.0177, 0.7303], ["O", "4a", 0.0684, 0.6963, 0.5417], ["O", "4a", 0.0683, 0.6898, 0.9195], ["O", "4a", 0.2247, 0.3381, 0.7381], ["O", "4a", 0.2285, 0.3628, 0.2318]], "relaxed_in": "r²SCAN", "before_relaxation": {"source": "a calculated one from the Materials Project", "space_group": "Pna2_1", "cell": {"a": 9.791, "b": 6.735, "c": 7.401}, "sites": [["Sr", "4a", 0.1753, 0.083, 0], ["La", "4a", 0.0238, 0.5959, 0.2356], ["La", "4a", 0.1723, 0.0749, 0.4539], ["Be", "4a", 0.0994, 0.8075, 0.7325], ["O", "4a", 0.0097, 0.016, 0.7326], ["O", "4a", 0.0669, 0.6962, 0.5416], ["O", "4a", 0.0675, 0.6889, 0.922], ["O", "4a", 0.222, 0.3372, 0.736], ["O", "4a", 0.2306, 0.3646, 0.2316]]}}, "values": {"formation_energy_eV_per_atom": -3.405, "energy_above_hull_meV_per_atom": 0, "cohesive_energy_eV_per_atom": 6.48, "band_gap_eV": 4.45, "gap_is_direct": true, "least_direct_gap_eV": 4.45, "density_g_per_cm3": 6.31, "volume_Å3_per_atom": 13.29, "magnetic_order": "none", "dimensions_of_bonding": 3, "is_polar": true, "nearest_neighbours_Å": {"Be–O": 1.62, "La–O": 2.4, "Sr–O": 2.57}, "neighbours": {"Sr": "9 O at 2.57 to 2.88 Å and 1 Be at 2.79 Å", "La1": "8 O (7 at 2.40 to 2.60 and 1 at 2.93 Å) [LaO₈ triangular dodecahedron]", "La2": "9 O at 2.44 to 2.82 Å and 1 Be at 2.81 Å", "Be": "4 O at 1.62 to 1.69 Å [BeO₄ tetrahedron, angles 106 to 118°]", "O1, O2 and O5": "1 Be at 1.62 to 1.69 Å, 3 La at 2.40 to 2.79 Å and 2 Sr at 2.57 to 2.80 Å", "O3": "1 Be at 1.63 Å, 4 La at 2.44 to 2.82 Å and 1 Sr at 2.88 Å", "O4": "4 La (2 at 2.44 to 2.46 and 2 at 2.80 to 2.93 Å) and 2 Sr at 2.59 and 2.63 Å"}, "shortest_distances_of_other_pairs_Å": {"Sr–La": 3.33, "La–La": 3.58}, "lowest_mixture_of_other_formulas": [{"formula": "La2O3", "space_group": "P-3m1", "share_of_atoms": 0.556, "formation_energy_eV_per_atom": -3.683, "structure_is_from": "the Materials Project"}, {"formula": "SrBe3O4", "space_group": "P-62c", "share_of_atoms": 0.296, "formation_energy_eV_per_atom": -2.989, "structure_is_from": "the Materials Project"}, {"formula": "SrO", "space_group": "Fm-3m", "share_of_atoms": 0.148, "formation_energy_eV_per_atom": -2.976, "structure_is_from": "the Materials Project"}], "energy_above_that_mixture_meV_per_atom": -33}, "notes_on_the_results": {"notes": ["Through its 9 O, Sr shares faces with 8 La and 1 Be, edges with 2 La and 2 Be, and corners with 8 Sr and 1 La. Through its 8 O, La1 shares faces with 3 Sr and 3 La, edges with 2 Sr, 4 La and 1 Be, and corners with 1 Sr, 3 La and 4 Be. Through its 9 O, La2 shares faces with 5 Sr, 3 La and 1 Be, edges with 2 La and 2 Be, and corners with 9 La. Through its 4 O, Be shares faces with 1 Sr and 1 La, edges with 2 Sr and 3 La, and corners with 4 La.", "The formation energy is relative to fcc Sr (ferromagnetic in r²SCAN, unlike the real metal; the moments lower that metal by about 8 meV per Sr atom), double hcp La, hcp Be and O₂ molecules.", "No moments survive from a start with parallel spins.", "The band gap is direct, at Γ."]}, "run_times": {"relaxation_and_ground_state": ["The learned potential PET-MAD, first guess at the structure, which DFT may not use (36 atoms): 10 s on 4 vCPUs (AMD EPYC).", "r²SCAN single point, 2 runs (36 atoms): 59 s (24 k-points, spin-polarised) and 99 s (90 k-points) on 4 vCPUs (Intel Xeon 6975P-C).", "r²SCAN relaxation (36 atoms, 24 k-points, 6 steps): 33 s on 4 vCPUs (AMD EPYC).", "r²SCAN single point with band energies (36 atoms, 24 k-points, bands at 57 k-points): 48 s on 16 vCPUs (Intel Xeon).", "r²SCAN single point with band energies (36 atoms, 24 k-points, bands at 4 k-points): 49 s on 4 vCPUs (Intel Xeon).", "Together these used 29 vCPU-minutes."]}}